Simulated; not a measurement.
{"formula": "ScZrB24", "space_group": "R-3m", "property": "orbital make-up of the electronic states", "method": {"name": "r²SCAN, with Löwdin's projections of the states", "program": "our DFT code", "known_error": "In our tests on 61 crystals, our DFT code and VASP agreed within 0.05 eV on a centre and 1 point on a share nine times in ten, but another choice of orbitals often changes a share by 10 to 60% of itself, and typically moves a centre by 0.1 eV, or by 0.3 for an early metal's d and 0.7 for a metal's p."}, "notes": ["Our DFT code projects the states on free atoms' orbitals, made orthogonal by Löwdin's method, and our own script averages over energy, so counts and shares are approximate.", "A shell's centre is the mean energy of the middle 80% of its filled states, over all its element's atoms, and its marks are the means around their 10% and 90% points. Its count includes its share of the bonds, so a formally empty shell has one too.", "Energies are from the Fermi level, and states are counted down to −17 eV. A shell may have gaps between its marks, so its centre is a mean and needn't be a level. Weight in a distant band can pull a mark far out, and the centre too.", "Densities of states are of both spins, and are converged to about 5%, except beside narrow peaks and in dips. Those at the Fermi level are averaged over about 0.1 eV, so beside a steep edge they take in its tail.", "The rest of the states lies in shells that aren't named, such as most elements' outer s, or in no orbital, as between the atoms. Most metals' empty p shells aren't projected on, so their neighbours' counts and shares take in part of that weight.", "The d shell of Sc is wide enough to take in part of the neighbours' states, so its weight in the filled states and at the Fermi level can be too high."], "values": {"filled_shells": {"Sc 3d": {"electrons_per_atom": 1.6, "centre_eV": -3.66, "lower_mark_eV": -9.2, "upper_mark_eV": -0.8}, "Zr 4d": {"electrons_per_atom": 2.6, "centre_eV": -4.06, "lower_mark_eV": -9.7, "upper_mark_eV": -0.8}, "B 2p": {"electrons_per_atom": 2.4, "centre_eV": -5.54, "lower_mark_eV": -11.5, "upper_mark_eV": -2.0}}, "states_at_the_fermi_level_per_eV_per_atom": 0.089, "mean_states_per_eV_per_atom_in_ranges_from_the_fermi_level": {"−1.5 to 0 eV": 0.083, "−0.3 to 0 eV": 0.073, "0 to 0.3 eV": 0.095, "0 to 1.5 eV": 0.11}, "shares_at_the_fermi_level_percent": {"B 2p": 66, "Zr 4d": 15, "Sc 3d": 15, "the rest": 4}, "states_at_the_fermi_level_per_eV_per_atom_of_its_element": {"Sc 3d": 0.34, "Zr 4d": 0.35, "B 2p": 0.064}}, "structure": {"cell": {"a": 5.23, "c": 25.614}, "sites": [["Sc", "3a", 0, 0, 0], ["Zr", "3b", 0, 0, 0.5], ["B", "18h", 0.1129, 0.8871, 0.3065], ["B", "18h", 0.1131, 0.8869, 0.8065], ["B", "36i", 0.0002, 0.339, 0.7499]], "relaxed_in": "r²SCAN", "starting_structure": "a calculated one from the Alexandria database"}, "ground_state": {"method": "r²SCAN", "program": "our DFT code", "energy_above_hull_meV_per_atom": 9, "magnetic_order": "none"}, "notes_on_the_results": {"notes": ["Within 1.5 eV of the Fermi level the density of states, per eV and atom and averaged over about 0.1 eV, is highest (0.21) at the lower end of that range. Within 1.5 eV of the Fermi level it is lowest (0.059) at −1.00 eV."]}, "run_times": {"this_property": ["Our DFT code, r²SCAN single point with density of states (26 atoms, 8×8×8 k-mesh, 15×15×15 k-mesh for the density of states): 36 s on 16 vCPUs (AMD EPYC)."]}}